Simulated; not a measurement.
{"formula": "TaO(AsO4)", "space_group": "P4/n", "property": "dielectric response", "method": {"name": "r²SCAN perturbation theory, at 0 K", "program": "dft", "known_error": "In our tests against measurements, in r²SCAN, electronic permittivities under 5, in transition metals' compounds, were typically 10% off (4 crystals), and static ones under 20 were 4% off (85, mostly measured at room temperature)."}, "notes": ["The indices and the reflectance, at normal incidence, hold well below the gap and above the vibrations, and the polarisability is by Clausius and Mossotti's relation. A single permittivity is a mean over directions, and the single index and the reflectance follow from the mean electronic permittivity. The principal indices are listed lowest first, and the birefringence is their spread.", "Tensors have x along a and y in the plane of a and b, and a Born tensor is that of the atom at its site's listed position, with a row for each direction of the field. An element's sites are numbered in the structure's order.", "The listed frequencies are harmonic, at Γ and transverse, with each degenerate set given once. Stability away from Γ wasn't calculated.", "The values leave out spin–orbit coupling.", "The remaining notes are on the crystal's structure and ground state.", "In a wide-gap oxide of Ti, V, Nb, Ta, Mo or W, the gap in r²SCAN is typically 0 to 15% below the measured edge of absorption, by our tests."], "caution": "The crystal's structure or ground state is in some doubt; see the notes after the results.", "structure": {"origin_choice": 2, "cell": {"a": 6.61, "c": 3.969}, "sites": [["Ta", "2c", 0.25, 0.25, 0.2747], ["As", "2a", 0.25, 0.75, 0], ["O", "2c", 0.25, 0.25, 0.7348], ["O", "8g", 0.0458, 0.7004, 0.7638]], "relaxed_in": "r²SCAN", "starting_structure": "a calculated one from the Open Quantum Materials Database"}, "values": {"static_permittivity": 14.6, "electronic_permittivity": 4.02, "ionic_permittivity": 10.5, "refractive_index": 2.0, "principal_refractive_indices": [1.994, 1.994, 2.024], "birefringence": 0.03, "reflectance_below_the_gap": 0.112, "electronic_polarisability_Å3_per_formula_unit": 10.4, "static_permittivity_tensor": [[15.8, 0, 0], [0, 15.8, 0], [0, 0, 12.2]], "electronic_permittivity_tensor": [[3.98, 0, 0], [0, 3.98, 0], [0, 0, 4.1]], "born_charges_e": [{"site": "Ta", "mean": 6.98, "tensor": [[6.7, -0.66, 0], [0.66, 6.7, 0], [0, 0, 7.55]]}, {"site": "As", "mean": 4.52, "tensor": [[5.06, 0.62, 0], [-0.62, 5.06, 0], [0, 0, 3.44]]}, {"site": "O1", "mean": -2.67, "tensor": [[-1.12, 0.06, 0], [-0.06, -1.12, 0], [0, 0, -5.77]]}, {"site": "O2", "mean": -2.21, "tensor": [[-4.05, 0.13, -0.81], [0.13, -1.27, 0], [-0.55, -0.06, -1.31]]}], "infrared_active_frequencies_cm-1": [173, 201, 241, 288, 318, 425, 456, 630, 826, 989], "permittivity_that_each_adds": [0.89, 1.43, 4.92, 0.28, 0.04, 0.41, 0.52, 0.96, 1.05, 0.04], "other_optical_frequencies_cm-1": [79, 104, 133, 167, 200, 246, 273, 343, 357, 413, 417, 451, 456, 630, 827, 841, 963, 990], "highest_polar_longitudinal_frequency_cm-1": 1023}, "ground_state": {"method": "r²SCAN", "program": "dft", "energy_above_hull_meV_per_atom": 15, "magnetic_order": "none"}, "notes_on_the_results": {"notes": ["Of the 10.5 that the ions add to the mean permittivity, 4.92 comes from the vibration at 241 cm⁻¹ (kinetic energy 85% O), 1.43 from that at 201 cm⁻¹ (64% O, 20% Ta and 16% As) and 1.05 from that at 826 cm⁻¹ (85% O and 15% As). The lowest vibration that adds 0.1 or more is at 173 cm⁻¹ (42% Ta, 35% As and 23% O), and adds 0.89. The polar vibrations' mean frequency, weighted by what each adds and taken over inverse squares, is 254 cm⁻¹.", "The lowest optical vibration's kinetic energy is 69% Ta, 17% As and 13% O, and the highest one's 100% O.", "The structure's symmetry forbids piezoelectricity.", "The remaining notes are on the crystal's structure and ground state.", "The crystal lies 15 meV per atom above another structure of this formula, one from our own calculations in space group Cmc2_1."]}, "run_times": {"this_property": ["r²SCAN DFPT Γ-point phonons, permittivity and Born charges with their ground state (14 atoms, 48 k-points, further k-points of its own for the field's response): 21 s on 16 vCPUs (AMD EPYC)."]}}